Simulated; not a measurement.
{"series": "Ions by the loss of X from ZrBr2X, in the gas", "what_changes": "the ligand X", "about": "These values are gathered from the members' own records, and the series may have further members that aren't given here. A pair of members is compared in the methods that have both. The methods disagree on it if two put it in opposite orders, each by more than any stated margin, and it's otherwise too close to tell if one is within that margin. Signs are counted likewise. A percentage is null where the mean size is within the margin. Agreement between methods doesn't show that they're right.", "quantities": [{"quantity": "the threshold at 0 K of dissociative attachment, with the electron on what is lost, in eV", "methods_and_checks": ["A threshold is the least energy that an electron has to bring for the parts at rest, with no barrier or resonance calculated, and a negative one means that the step gives out energy. Single points in PySCF, in a triple-zeta basis with diffuse functions (quadruple zeta for CCSD(T)), on ωB97X-D3(BJ) structures, with a shared spin–orbit shift and, unless the value is vertical, zero-point energy. A member may never have been made. Each ion has the lowest form that any start reached. Other isomers weren't searched for, and may lie lower. Thresholds of attachment aren't checked against measurements."], "members": [{"member": "e⁻ + ZrCpBr2 → ZrBr2 + Cp⁻ (X = Cp)", "ωB97M-V": 3.03, "PBE0-D3(BJ)": 3.0, "r²SCAN-D4": 2.9, "B2GP-PLYP-D3(BJ)": 3.12, "CCSD(T)": 3.13}, {"member": "e⁻ + ZrClBr2 → ZrBr2 + Cl⁻ (X = Cl)", "ωB97M-V": 1.65, "PBE0-D3(BJ)": 1.67, "r²SCAN-D4": 1.69, "B2GP-PLYP-D3(BJ)": 1.75, "CCSD(T)": 1.73}, {"member": "e⁻ + ZrBr3 → ZrBr2 + Br⁻ (X = Br)", "ωB97M-V": 1.25, "PBE0-D3(BJ)": 1.28, "r²SCAN-D4": 1.29, "B2GP-PLYP-D3(BJ)": 1.41, "CCSD(T)": 1.31}], "agreement": {"margin": 0.05, "all methods": {"on_each_member's_sign": {"agree": 3, "disagree": 0}, "on_each_pair's_order": {"agree": 3, "disagree": 0}}, "PBE0-D3(BJ) against ωB97M-V": {"on_each_member's_sign": {"agree": 3, "disagree": 0}, "on_each_pair's_order": {"agree": 3, "disagree": 0}, "mean_difference": 0.00667, "mean_absolute_difference_as_percent_of_the_mean_size": 1.3, "mean_absolute_difference_in_changes_between_members_as_percent_of_their_mean_size": 3.4}, "r²SCAN-D4 against ωB97M-V": {"on_each_member's_sign": {"agree": 3, "disagree": 0}, "on_each_pair's_order": {"agree": 3, "disagree": 0}, "mean_difference": -0.0167, "mean_absolute_difference_as_percent_of_the_mean_size": 3.5, "mean_absolute_difference_in_changes_between_members_as_percent_of_their_mean_size": 9.6}, "B2GP-PLYP-D3(BJ) against ωB97M-V": {"on_each_member's_sign": {"agree": 3, "disagree": 0}, "on_each_pair's_order": {"agree": 3, "disagree": 0}, "mean_difference": 0.117, "mean_absolute_difference_as_percent_of_the_mean_size": 5.9, "mean_absolute_difference_in_changes_between_members_as_percent_of_their_mean_size": 3.9}, "CCSD(T) against ωB97M-V": {"on_each_member's_sign": {"agree": 3, "disagree": 0}, "on_each_pair's_order": {"agree": 3, "disagree": 0}, "mean_difference": 0.08, "mean_absolute_difference_as_percent_of_the_mean_size": 4.0, "mean_absolute_difference_in_changes_between_members_as_percent_of_their_mean_size": 2.2}}}, {"quantity": "the threshold at 0 K of dissociative ionisation, in eV", "methods_and_checks": ["A threshold is the least energy that an electron has to bring for the parts at rest, with no barrier or resonance calculated, and a negative one means that the step gives out energy. Single points in PySCF, in a triple-zeta basis with diffuse functions (quadruple zeta for CCSD(T)), on ωB97X-D3(BJ) structures, with a shared spin–orbit shift and, unless the value is vertical, zero-point energy. A member may never have been made. Each ion has the lowest form that any start reached. Other isomers weren't searched for, and may lie lower. The check that follows covers only the members that are marked as within it. On 16 measured thresholds of dissociative ionisation (of halomethanes, three hydrides and three carbonyls), ωB97M-V is off by a mean of 0.25 eV (2.1%), which passes the limit of 3% that was set beforehand, as do its trends."], "members": [{"member": "e⁻ + ZrCpBr2 → ZrBr2⁺ + Cp + 2 e⁻ (X = Cp)", "ωB97M-V": 11.96, "PBE0-D3(BJ)": 11.85, "r²SCAN-D4": 11.69, "B2GP-PLYP-D3(BJ)": 12.07, "CCSD(T)": 12.11}, {"member": "e⁻ + ZrClBr2 → ZrBr2⁺ + Cl + 2 e⁻ (X = Cl)", "ωB97M-V": 12.38, "PBE0-D3(BJ)": 12.31, "r²SCAN-D4": 12.36, "B2GP-PLYP-D3(BJ)": 12.38, "CCSD(T)": 12.43}, {"member": "e⁻ + ZrBr3 → ZrBr2⁺ + Br + 2 e⁻ (X = Br)", "ωB97M-V": 11.63, "PBE0-D3(BJ)": 11.66, "r²SCAN-D4": 11.72, "B2GP-PLYP-D3(BJ)": 11.75, "CCSD(T)": 11.75}], "agreement": {"margin": 0.05, "all methods": {"on_each_member's_sign": {"agree": 3, "disagree": 0}, "on_each_pair's_order": {"agree": 2, "disagree": 0, "too_close_to_tell": 1}}, "PBE0-D3(BJ) against ωB97M-V": {"on_each_member's_sign": {"agree": 3, "disagree": 0}, "on_each_pair's_order": {"agree": 3, "disagree": 0}, "mean_difference": -0.05, "mean_absolute_difference_as_percent_of_the_mean_size": 0.6, "mean_absolute_difference_in_changes_between_members_as_percent_of_their_mean_size": 18.7}, "r²SCAN-D4 against ωB97M-V": {"on_each_member's_sign": {"agree": 3, "disagree": 0}, "on_each_pair's_order": {"agree": 2, "disagree": 0, "too_close_to_tell": 1}, "mean_difference": -0.0667, "mean_absolute_difference_as_percent_of_the_mean_size": 1.1, "mean_absolute_difference_in_changes_between_members_as_percent_of_their_mean_size": 48.0}, "B2GP-PLYP-D3(BJ) against ωB97M-V": {"on_each_member's_sign": {"agree": 3, "disagree": 0}, "on_each_pair's_order": {"agree": 3, "disagree": 0}, "mean_difference": 0.0767, "mean_absolute_difference_as_percent_of_the_mean_size": 0.6, "mean_absolute_difference_in_changes_between_members_as_percent_of_their_mean_size": 16.0}, "CCSD(T) against ωB97M-V": {"on_each_member's_sign": {"agree": 3, "disagree": 0}, "on_each_pair's_order": {"agree": 3, "disagree": 0}, "mean_difference": 0.107, "mean_absolute_difference_as_percent_of_the_mean_size": 0.9, "mean_absolute_difference_in_changes_between_members_as_percent_of_their_mean_size": 13.3}}}, {"quantity": "the threshold at 0 K of dissociative attachment, with the electron on what remains, in eV", "methods_and_checks": ["A threshold is the least energy that an electron has to bring for the parts at rest, with no barrier or resonance calculated, and a negative one means that the step gives out energy. Single points in PySCF, in a triple-zeta basis with diffuse functions (quadruple zeta for CCSD(T)), on ωB97X-D3(BJ) structures, with a shared spin–orbit shift and, unless the value is vertical, zero-point energy. A member may never have been made. Each ion has the lowest form that any start reached. Other isomers weren't searched for, and may lie lower. Thresholds of attachment aren't checked against measurements."], "members": [{"member": "e⁻ + ZrCpBr2 → ZrBr2⁻ + Cp (X = Cp)", "note": "The methods disagree on the spin of ZrBr2⁻: the quartet is lower in PBE0-D3(BJ) and r²SCAN-D4, by up to 0.22 eV. The relaxed ZrBr2⁻ is taken as the doublet in every method.", "ωB97M-V": 3.17, "PBE0-D3(BJ)": 3.39, "r²SCAN-D4": 3.39, "B2GP-PLYP-D3(BJ)": 3.42, "CCSD(T)": 3.28}, {"member": "e⁻ + ZrClBr2 → ZrBr2⁻ + Cl (X = Cl)", "note": "The methods disagree on the spin of ZrBr2⁻: the quartet is lower in PBE0-D3(BJ) and r²SCAN-D4, by up to 0.22 eV. The relaxed ZrBr2⁻ is taken as the doublet in every method.", "ωB97M-V": 3.6, "PBE0-D3(BJ)": 3.85, "r²SCAN-D4": 4.07, "B2GP-PLYP-D3(BJ)": 3.73, "CCSD(T)": 3.59}, {"member": "e⁻ + ZrBr3 → ZrBr2⁻ + Br (X = Br)", "note": "The methods disagree on the spin of ZrBr2⁻: the quartet is lower in PBE0-D3(BJ) and r²SCAN-D4, by up to 0.22 eV. The relaxed ZrBr2⁻ is taken as the doublet in every method.", "ωB97M-V": 2.84, "PBE0-D3(BJ)": 3.2, "r²SCAN-D4": 3.43, "B2GP-PLYP-D3(BJ)": 3.11, "CCSD(T)": 2.92}], "agreement": {"margin": 0.05, "all methods": {"on_each_member's_sign": {"agree": 3, "disagree": 0}, "on_each_pair's_order": {"agree": 2, "disagree": 0, "too_close_to_tell": 1}}, "PBE0-D3(BJ) against ωB97M-V": {"on_each_member's_sign": {"agree": 3, "disagree": 0}, "on_each_pair's_order": {"agree": 3, "disagree": 0}, "mean_difference": 0.277, "mean_absolute_difference_as_percent_of_the_mean_size": 8.6, "mean_absolute_difference_in_changes_between_members_as_percent_of_their_mean_size": 18.4}, "r²SCAN-D4 against ωB97M-V": {"on_each_member's_sign": {"agree": 3, "disagree": 0}, "on_each_pair's_order": {"agree": 2, "disagree": 0, "too_close_to_tell": 1}, "mean_difference": 0.427, "mean_absolute_difference_as_percent_of_the_mean_size": 13.3, "mean_absolute_difference_in_changes_between_members_as_percent_of_their_mean_size": 48.7}, "B2GP-PLYP-D3(BJ) against ωB97M-V": {"on_each_member's_sign": {"agree": 3, "disagree": 0}, "on_each_pair's_order": {"agree": 3, "disagree": 0}, "mean_difference": 0.217, "mean_absolute_difference_as_percent_of_the_mean_size": 6.8, "mean_absolute_difference_in_changes_between_members_as_percent_of_their_mean_size": 18.4}, "CCSD(T) against ωB97M-V": {"on_each_member's_sign": {"agree": 3, "disagree": 0}, "on_each_pair's_order": {"agree": 3, "disagree": 0}, "mean_difference": 0.06, "mean_absolute_difference_as_percent_of_the_mean_size": 2.1, "mean_absolute_difference_in_changes_between_members_as_percent_of_their_mean_size": 15.8}}}]}